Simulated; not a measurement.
{"material": "amorphous SiO₂/largely crystalline HfO₂ with an oxide layer of 75% Ti and 25% Mo", "family": "dipole layers between amorphous silica and largely crystalline hafnia", "design": {"dopant": "Ti", "codopant": "Mo", "share": 25}, "added_cations_1e14_per_cm2": {"Mo": 1.81, "Ti": 5.44}, "method": "Learned potentials made this structure. NEP89 quenched the two films, and PET-MAD relaxed them, and then, with every mass set to 25 u, melted the middle of the stack at 5000 K, held it at 3200 K for 4.5 ps, cooled it to 1400 K in 9 ps and then to 100 K, and relaxed it. r²SCAN at 500 eV (PAW, Γ point, dipole correction) then relaxed it for up to 12 steps, towards 0.12 eV/Å. Atoms tagged 0 stayed where the potentials put them, and those tagged 2 moved as one body. The undoped stacks' and crystalline oxides' values were calculated beforehand in the DFT code, with the same PAW files. A threshold shift is the vacuum step of a blank, which is the same stack with a layer of HfO₂, less this stack's.", "check_against_measurements": "This method missed its check: for six elements, differences between mean shifts were 0.32 V off, where 0.25 was allowed and predicting no change gives 0.44. That supports a large change's direction, and not its size. The other quantities are unchecked. No measured shift was compared for Mo. Measured with Ti alone, in other stacks: about +0.25 V for 1 nm of its oxide (Maeng et al., Applied Physics Letters 96, 082905, 2010).", "limits": "There is no silicon channel, gate metal or fixed charge, and the layer was put at the interface by hand. The potentials have no explicit long-range electrostatics. PET-MAD's energies favour large dipoles more than r²SCAN's do, so it probably exaggerates differences between layers. The slab's free faces can set its gap. The melt's height is fixed by an assumed volume for each oxide, which the added thickness mostly repeats.", "note": "This is one small glass. Its step scatters from glass to glass by 0.6 to 1.2 V, depending on the layer, so only the mean of many is a prediction. A state's shares are as the DFT code divides it among the atoms, and another division would give other shares.", "zero_of_the_shifts": "The blank only adds HfO₂ to HfO₂, which should shift nothing, yet its vacuum step lies 0.26 ± 0.05 V from that of the stack with no layer, for an unknown cause. So the zero of these shifts is unsure by about that much, and those from the blank were mostly more negative than the measured ones. This layer's mean shift is negative from the blank and positive from the stack with no layer, so the calculation doesn't show which way it moves a threshold.", "threshold_shift_of_all_cells_V": {"mean": -0.128, "standard_error": 0.061, "cells": 125, "mean_from_the_stack_with_no_layer": 0.131}, "r2SCAN": {"vacuum_step_hafnia_less_silica_eV": -1.413, "slab_gap_eV": 2.665, "highest_filled_state_shares": {"O": 0.95, "Si": 0.0, "Hf": 0.05, "Ti": 0.0, "Mo": 0.0}, "lowest_empty_state_shares": {"O": 0.32, "Si": 0.0, "Hf": 0.02, "Ti": 0.13, "Mo": 0.53}, "threshold_shift_V": 0.415, "largest_force_left_eV_per_angstrom": 0.106, "dopants": {"Mo": {"effective_coordination_number": 3.83, "oxygen_bond_angstrom": 1.774, "share_of_its_oxygens_on_Si": 0.0, "share_of_its_oxygens_on_Hf": 0.5}, "Ti": {"effective_coordination_number": 4.25, "oxygen_bond_angstrom": 1.851, "share_of_its_oxygens_on_Si": 0.1, "share_of_its_oxygens_on_Hf": 0.55}}, "Si_O_Si_bridges": 47, "oxygens_on_one_Si": 2, "O_O_bonds": 0}, "structure_from_the_learned_potentials": {"cell_angstrom": [10.5, 10.5, 30.0], "elements": "O O Si Si Si Si O Si O O O Si O O O O O O O O Si Si Si Si O O O O O O O Si O O O O O O Si O Si O O O Si Si Si Si O O Si Si Si O O O Si O O O O O O Si Si Si O O O O O O Hf O O O Hf O Hf O O Hf Hf O Hf O O O O Hf O Hf Hf O O O O O O O O O O O O O O O O Hf O O Hf Hf O Hf O O O O Hf Hf Hf O Hf Hf Hf Hf O O O O O O Hf O O O O Hf Hf O O Hf Ti O Ti O O O O Ti O Ti Mo Mo O O O Ti O O O Ti O O O O O O", "tags": "01000011111001110101001001000010001001101101101111101111101100010011000011211122222122212221112211222121211111121222211212121221121122211211212111111111111111111111111111", "positions_angstrom": [[1.488, 1.186, 7.241], [3.512, 1.556, 9.971], [5.208, 3.607, 6.585], [2.001, 6.512, 8.806], [0.108, 1.765, 7.935], [2.524, 10.424, 7.015], [10.493, 3.709, 11.411], [7.866, 0.928, 12.15], [3.246, 3.559, 11.7], [3.767, 1.062, 12.54], [9.283, 2.283, 14.828], [10.142, 4.735, 8.235], [2.964, 9.984, 8.534], [9.636, 8.931, 10.726], [4.696, 9.914, 10.799], [7.484, 10.113, 13.077], [0.076, 7.246, 5.441], [8.882, 7.88, 13.026], [6.92, 10.474, 6.453], [4.691, 9.705, 13.925], [5.449, 0.636, 6.787], [6.545, 5.991, 6.726], [4.066, 4.938, 11.705], [3.738, 6.014, 6.45], [5.057, 3.62, 8.201], [6.466, 3.723, 10.294], [7.717, 6.801, 5.97], [5.443, 2.107, 6.108], [2.614, 6.814, 5.617], [1.752, 9.341, 6.083], [2.252, 7.196, 10.226], [5.653, 4.68, 9.264], [9.348, 0.839, 7.426], [1.266, 7.563, 7.81], [7.164, 8.402, 11.1], [9.539, 5.99, 7.414], [3.376, 6.123, 8.035], [3.007, 8.829, 12.251], [9.355, 4.772, 10.986], [9.103, 8.836, 6.556], [4.124, 9.982, 12.41], [0.039, 1.736, 9.568], [10.342, 3.314, 7.455], [9.417, 1.418, 12.113], [6.753, 3.744, 11.889], [9.23, 7.217, 6.37], [3.008, 1.977, 11.449], [7.381, 8.466, 12.737], [4.534, 5.376, 10.221], [9.066, 4.444, 9.423], [0.05, 2.098, 11.169], [4.172, 0.146, 9.412], [2.374, 7.432, 11.824], [8.114, 4.594, 12.017], [9.766, 6.315, 11.011], [0.896, 7.588, 12.444], [9.926, 7.711, 11.803], [7.96, 9.428, 8.65], [1.47, 1.609, 11.706], [7.692, 0.416, 10.626], [6.523, 4.466, 6.159], [3.907, 4.44, 6.022], [3.986, 0.092, 6.267], [8.122, 9.404, 10.229], [1.427, 7.761, 6.193], [8.323, 10.082, 7.224], [5.482, 4.638, 12.53], [3.244, 6.155, 12.387], [5.176, 6.732, 6.26], [1.083, 5.178, 8.846], [6.45, 5.825, 8.377], [5.37, 0.556, 8.407], [7.73, 1.446, 20.494], [0.889, 5.819, 18.919], [7.558, 4.254, 22.736], [2.296, 8.245, 20.551], [5.831, 9.574, 18.9], [9.268, 5.608, 20.796], [7.559, 8.035, 24.115], [0.564, 6.788, 22.534], [4.059, 4.259, 22.746], [5.809, 5.37, 23.02], [4.057, 8.038, 24.121], [9.373, 8.125, 20.146], [5.809, 0.126, 23.028], [0.559, 4.258, 22.746], [9.308, 1.489, 24.508], [9.446, 5.52, 17.339], [2.308, 1.494, 24.516], [4.058, 2.79, 24.139], [5.809, 1.491, 24.506], [0.656, 7.132, 20.437], [7.595, 7.065, 20.404], [4.265, 3.346, 19.652], [2.309, 9.186, 24.552], [2.308, 3.938, 24.559], [1.19, 1.909, 15.953], [4.016, 8.418, 18.76], [9.305, 3.934, 24.557], [0.561, 9.512, 22.736], [4.051, 1.54, 22.553], [7.451, 8.125, 18.47], [2.307, 6.743, 24.499], [5.876, 8.223, 20.515], [7.557, 1.536, 22.55], [7.162, 3.224, 19.654], [9.327, 2.778, 20.668], [5.746, 5.688, 20.817], [2.938, 10.315, 16.739], [5.749, 4.499, 19.112], [6.826, 4.282, 14.6], [4.047, 6.788, 22.535], [9.367, 9.465, 18.412], [0.56, 8.036, 24.12], [5.811, 9.182, 24.547], [2.309, 0.132, 23.033], [7.559, 9.509, 22.729], [2.422, 5.657, 20.864], [9.438, 7.948, 16.898], [4.057, 9.513, 22.736], [2.411, 9.792, 18.868], [0.558, 2.789, 24.14], [3.871, 1.59, 20.489], [9.31, 6.739, 24.488], [0.54, 1.668, 20.361], [9.309, 5.37, 23.02], [2.308, 5.376, 23.024], [4.031, 7.123, 20.33], [5.83, 0.644, 20.899], [5.812, 3.936, 24.558], [9.15, 0.083, 16.652], [2.286, 0.296, 20.823], [5.807, 6.742, 24.486], [0.56, 1.541, 22.553], [7.558, 2.787, 24.136], [5.697, 9.668, 16.843], [9.364, 0.328, 20.975], [9.307, 9.179, 24.546], [0.488, 3.338, 19.014], [9.134, 4.168, 19.196], [9.31, 0.126, 23.029], [0.394, 0.159, 18.92], [7.557, 6.782, 22.532], [2.294, 4.201, 19.353], [0.417, 6.738, 17.338], [8.77, 2.837, 17.582], [6.034, 5.885, 14.478], [5.802, 3.935, 17.21], [4.05, 2.159, 15.621], [6.824, 6.593, 15.958], [6.752, 1.739, 15.807], [5.639, 3.231, 15.637], [6.889, 2.219, 12.441], [4.33, 9.442, 15.782], [8.535, 1.713, 16.22], [2.63, 2.044, 16.791], [4.475, 5.102, 15.23], [6.34, 7.448, 13.428], [0.896, 8.272, 18.386], [3.539, 5.994, 16.602], [7.659, 0.138, 18.931], [3.987, 5.79, 18.579], [4.29, 0.331, 19.0], [8.016, 6.773, 17.249], [1.767, 6.246, 16.267], [7.487, 5.696, 18.835], [4.028, 7.608, 16.036], [2.744, 3.854, 17.259], [2.371, 1.63, 18.59], [2.175, 2.863, 20.876]]}, "structure_after_r2SCAN": {"cell_angstrom": [10.5, 10.5, 30.0], "elements": "O O Si Si Si Si O Si O O O Si O O O O O O O O Si Si Si Si O O O O O O O Si O O O O O O Si O Si O O O Si Si Si Si O O Si Si Si O O O Si O O O O O O Si Si Si O O O O O O Hf O O O Hf O Hf O O Hf Hf O Hf O O O O Hf O Hf Hf O O O O O O O O O O O O O O O O Hf O O Hf Hf O Hf O O O O Hf Hf Hf O Hf Hf Hf Hf O O O O O O Hf O O O O Hf Hf O O Hf Ti O Ti O O O O Ti O Ti Mo Mo O O O Ti O O O Ti O O O O O O", "tags": "01000011111001110101001001000010001001101101101111101111101100010011000011211122222122212221112211222121211111121222211212121221121122211211212111111111111111111111111111", "positions_angstrom": [[1.488, 1.186, 7.241], [3.539, 1.552, 9.991], [5.208, 3.607, 6.585], [2.001, 6.512, 8.806], [0.108, 1.765, 7.935], [2.524, 10.424, 7.015], [10.605, 3.807, 11.354], [7.965, 1.028, 12.108], [3.368, 3.518, 11.771], [3.777, 0.99, 12.546], [10.132, 2.736, 14.644], [10.142, 4.735, 8.235], [2.964, 9.984, 8.534], [9.736, 9.025, 10.693], [4.757, 9.904, 10.753], [7.679, 10.217, 13.05], [0.076, 7.246, 5.441], [9.009, 7.952, 12.987], [6.92, 10.474, 6.453], [5.059, 9.772, 13.764], [5.449, 0.636, 6.787], [6.545, 5.991, 6.726], [4.15, 4.917, 11.749], [3.738, 6.014, 6.45], [5.057, 3.62, 8.201], [6.506, 3.728, 10.265], [7.717, 6.801, 5.97], [5.443, 2.107, 6.108], [2.614, 6.814, 5.617], [1.752, 9.341, 6.083], [2.294, 7.192, 10.227], [5.653, 4.68, 9.264], [9.348, 0.839, 7.426], [1.266, 7.563, 7.81], [7.266, 8.506, 11.089], [9.539, 5.99, 7.414], [3.376, 6.123, 8.035], [3.214, 8.738, 12.305], [9.45, 4.86, 10.946], [9.103, 8.836, 6.556], [4.262, 9.958, 12.359], [0.073, 1.767, 9.566], [10.342, 3.314, 7.455], [9.487, 1.558, 12.106], [6.835, 3.811, 11.846], [9.23, 7.217, 6.37], [3.065, 1.962, 11.481], [7.534, 8.596, 12.702], [4.551, 5.357, 10.245], [9.075, 4.477, 9.422], [0.128, 2.192, 11.148], [4.172, 0.146, 9.412], [2.47, 7.411, 11.827], [8.185, 4.68, 11.921], [9.862, 6.405, 10.952], [0.996, 7.668, 12.43], [10.044, 7.794, 11.754], [7.96, 9.428, 8.65], [1.514, 1.661, 11.712], [7.795, 0.51, 10.586], [6.523, 4.466, 6.159], [3.907, 4.44, 6.022], [3.986, 0.092, 6.267], [8.216, 9.489, 10.207], [1.427, 7.761, 6.193], [8.323, 10.082, 7.224], [5.589, 4.665, 12.53], [3.268, 6.103, 12.4], [5.176, 6.732, 6.26], [1.083, 5.178, 8.846], [6.45, 5.825, 8.377], [5.37, 0.556, 8.407], [8.54, 1.746, 20.241], [1.778, 6.171, 18.648], [8.386, 4.585, 22.492], [3.094, 8.551, 20.306], [6.623, 9.888, 18.607], [10.114, 5.942, 20.548], [8.387, 8.366, 23.871], [1.392, 7.12, 22.289], [4.887, 4.591, 22.501], [6.637, 5.702, 22.775], [4.885, 8.369, 23.877], [10.173, 8.446, 19.889], [6.637, 0.458, 22.784], [1.387, 4.59, 22.501], [10.136, 1.82, 24.264], [10.24, 5.829, 17.168], [3.136, 1.825, 24.271], [4.886, 3.121, 23.895], [6.637, 1.822, 24.261], [1.452, 7.443, 20.185], [8.397, 7.401, 20.163], [5.082, 3.65, 19.415], [3.137, 9.518, 24.308], [3.137, 4.27, 24.314], [1.952, 2.172, 15.764], [4.818, 8.718, 18.527], [10.133, 4.266, 24.313], [1.39, 9.844, 22.491], [4.879, 1.872, 22.308], [8.252, 8.441, 18.209], [3.135, 7.075, 24.254], [6.69, 8.553, 20.252], [8.385, 1.868, 22.306], [7.962, 3.548, 19.462], [10.129, 3.085, 20.442], [6.557, 6.012, 20.578], [3.617, 10.54, 16.581], [6.565, 4.802, 18.874], [7.401, 4.479, 14.367], [4.875, 7.12, 22.291], [10.177, 9.775, 18.128], [1.389, 8.368, 23.876], [6.639, 9.513, 24.303], [3.137, 0.463, 22.789], [8.387, 9.84, 22.485], [3.233, 5.977, 20.642], [10.214, 8.246, 16.616], [4.885, 9.845, 22.491], [3.189, 10.086, 18.667], [1.386, 3.12, 23.896], [4.704, 1.894, 20.244], [10.138, 7.07, 24.243], [1.354, 1.993, 20.135], [10.137, 5.701, 22.775], [3.136, 5.708, 22.78], [4.845, 7.439, 20.101], [6.645, 0.956, 20.648], [6.64, 4.267, 24.314], [10.071, 0.405, 16.373], [3.118, 0.61, 20.593], [6.635, 7.073, 24.242], [1.388, 1.872, 22.308], [8.387, 3.118, 23.892], [6.406, 9.931, 16.558], [10.171, 0.646, 20.735], [10.135, 9.511, 24.301], [1.297, 3.696, 18.834], [9.93, 4.481, 18.994], [10.138, 0.457, 22.784], [1.192, 0.461, 18.707], [8.385, 7.114, 22.287], [3.115, 4.515, 19.164], [1.191, 7.052, 17.082], [9.596, 3.116, 17.399], [6.561, 6.081, 14.456], [6.658, 4.106, 17.015], [4.822, 2.328, 15.469], [7.544, 6.786, 15.807], [7.64, 1.945, 15.586], [6.434, 3.354, 15.47], [6.974, 2.294, 12.433], [4.951, 9.592, 15.644], [9.423, 2.037, 15.997], [3.387, 2.312, 16.606], [5.096, 5.215, 15.18], [6.493, 7.571, 13.367], [1.666, 8.596, 18.13], [4.18, 6.168, 16.462], [8.466, 0.454, 18.645], [4.771, 6.067, 18.37], [5.094, 0.655, 18.72], [8.806, 7.072, 17.018], [2.463, 6.533, 15.954], [8.282, 6.017, 18.615], [4.808, 7.75, 15.899], [3.485, 4.138, 17.044], [3.139, 1.948, 18.399], [3.004, 3.169, 20.663]]}, "run_times": ["melt and quench of 2 cells with the learned potential PET-MAD, 64 runs (170 atoms): 2,052 to 5,872 s each on 4 vCPUs (AMD EPYC, Intel Xeon).", "r²SCAN relaxation, 127 runs (170 atoms): 117 to 719 s each on 16 vCPUs (AMD EPYC, Intel Xeon).", "HSE06 single point, 4 runs (170 atoms): 478 to 1,026 s each on 16 vCPUs (AMD EPYC, Intel Xeon)."]}